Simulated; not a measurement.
{"formula": "Ru2AlSn", "space_group": "Fm-3m", "property": "surface energy and work function", "of": {"face": "(1 1 1)", "termination": "half a plane of Sn, with Ru at 0.89 Å beneath it as cut"}, "method": {"name": "r²SCAN on a slab", "program": "dft", "known_error": "In our r²SCAN tests, work functions were 0.2 eV too low on average and up to 0.7 (37 faces of 16 crystals), and five elements' mean surface energies within 21% of measurement; compounds' are untested."}, "notes": ["The surface stress is rough: in our test on one face of a metal, it went from 0.8 to 1.9 N/m with the mesh and the thickness.", "The cut leaves half of one plane on each side, and a face that ends in a whole plane can have very different values.", "The cut breaks 24.1 Ru–Sn (2.68 Å), 18.1 Al–Sn (3.09 Å), 18.1 Ru–Ru (3.09 Å) and 12.1 Ru–Al (2.68 Å) bonds per nm², for the two new faces together.", "The slab is bare and stoichiometric. A learned potential (PET-OMat) chose its cut and starting positions, from which r²SCAN relaxed it. A reconstruction may have been missed, and no other thickness was tried.", "The values leave out spin–orbit coupling."], "structure": {"cell": {"a": 6.186}, "sites": [["Ru", "8c", 0.25, 0.25, 0.25], ["Al", "4a", 0, 0, 0], ["Sn", "4b", 0.5, 0.5, 0.5]], "relaxed_in": "r²SCAN", "starting_structure": "a calculated one from the Alexandria database", "slab": {"atoms": 32, "thickness_A": 14.3, "surface_cell": {"a": 4.37, "b": 7.58, "gamma": 90.0}}}, "values": {"surface_energy_J_per_m2": 2.35, "work_function_eV": 4.46, "tensile_surface_stress_averaged_over_directions_N_per_m": 3.4, "outer_atoms_move_out_from_slab_middle_A": {"Sn": -0.01}}, "ground_state": {"method": "r²SCAN", "program": "dft", "energy_above_hull_meV_per_atom": 4, "magnetic_order": "none"}, "notes_on_the_results": {"notes": ["Another cut of this face gives 2.44 J/m², as the mean of its two sides.", "Another cut of this face gives 2.31 J/m², as the mean of its two sides."]}, "run_times": {"this_property": ["The learned potential PET-OMat, first guess at the structure, which DFT may not use (4 atoms): 5 s on 4 vCPUs (AMD EPYC).", "The learned potential PET-OMat, screening and relaxations of candidate slabs, 3 runs (at most 112 atoms): from 22 s (1 face) to 62 s (8 faces) on 16 vCPUs, summing to 1.9 min.", "r²SCAN relaxation in a fixed cell, 7 runs (cell with vacuum): from 8 s (16 atoms, 81 k-points, 5 steps) to 47 s (20 atoms, 81 k-points, 6 steps) on 16 vCPUs, summing to 3.6 min.", "r²SCAN single point, 7 runs: from 14 s (8 atoms, 1,976 k-points) to 83 s (32 atoms, 104 k-points, cell with vacuum) on 16 vCPUs, summing to 5.0 min.", "r²SCAN single point, 5 runs: from 16 s (4 atoms, 3,211 k-points) to 29 s (4 atoms, 3,510 k-points) on 4 vCPUs (AMD EPYC), summing to 1.8 min.", "Together these used 2.9 vCPU-hours.", "These runs were for 7 cuts of its faces together."]}}